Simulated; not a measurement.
{"formula": "PrAlO3", "space_group": "R-3c", "property": "the elastic constants, and the bulk, shear and Young's moduli", "method": {"name": "small strains, starting from the crystal as relaxed in PBE", "program": "our DFT code", "run_in": "PBE", "as_run": ["Our DFT code strained the relaxed crystal, in PBE."], "in_general": "The cell is strained slightly along each independent direction, its atoms are relaxed, and the elastic constants are read from the stresses, in the ground state's own method and magnetic order. The moduli are Hill's means for a dense polycrystal at 0 K. They say how a perfect crystal gives at first, and nothing of when it yields or breaks. Our DFT code, VASP or ABINIT gives the forces and stresses, and our own scripts fit the constants to them. Outside our DFT code they also relax the atoms, and they correct VASP's stress for its cutoff.", "caveats": ["Our PAW files hold the 4f electrons of Pr in the core, as those of a trivalent ion, so its 4f moments and levels are left out unless a method treats that shell by name."]}, "notes": ["Our DFT code strained the relaxed crystal, in PBE."], "values": {"bulk_modulus_in_GPa": 184, "shear_modulus_in_GPa": 115, "Young's_modulus_in_GPa": 286}, "structure": {"cell": {"a": 5.403, "c": 13.087}, "sites": [["Pr", "6a", 0, 0, 0.25], ["Al", "6b", 0, 0, 0], ["O", "18e", 0.4529, 0, 0.25]], "relaxed_in": "PBE", "starting_structure": "a calculated one from the Materials Project"}, "notes_on_the_results": {"notes": ["Elastic constants in GPa (atoms relaxed under strains of about 1%, x along a and y in the plane of a and b): C₁₁ = 342, C₁₂ = 121, C₁₃ = 86.8, C₃₃ = 383, C₄₄ = 113, C₁₄ = 27.4.", "A polycrystal, by Hill's mean: bulk modulus 184 GPa, shear modulus 115 GPa, Young's modulus 286 GPa, Poisson's ratio 0.24."]}, "run_times": {"this_calculation": ["Our DFT code, PBE relaxation in a fixed cell for the elastic constants, 4 runs (10 atoms, 243 k-points): from 6 s (4 steps) to 32 s (7 steps) on 16 vCPUs (AMD EPYC), summing to 80 s.", "Our DFT code, PBE relaxation in a fixed cell for the elastic constants (10 atoms, 243 k-points, 1 step): 2 s on 4 vCPUs (AMD EPYC).", "Together these used 21 vCPU-minutes."]}}